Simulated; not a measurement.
{"formula": "Cu2ZnSnSe2S2", "space_group": "Fmm2", "property": "spontaneous polarisation and its reversal", "method": {"name": "r²SCAN, with a search for a non-polar structure from which the Berry phase could be followed, at 0 K", "program": "The DFT code, with our own scripts for that search", "known_error": "The error of these figures isn't known, since our tests against measurement counted no such run."}, "notes": ["Of five far references that were found, DFT was given only the one that a learned potential, PET-OMat, chose after relaxing each itself. No value here is the potential's.", "References were sought only in the crystal's primitive cell. An antipolar order that needs a larger cell wasn't tried, and could lie far lower, even below the crystal.", "The search can miss a real ferroelectric, as in our tests it did NaNO₂, which reverses by turning its groups.", "The values leave out spin–orbit coupling.", "The remaining notes are on the crystal's structure and ground state.", "r²SCAN puts Cu's and Ag's filled d levels too high, so such a compound's gap is typically 0.6 to 1.1 eV too narrow, and can close."], "caution": "Some of these results are doubtful; see the notes after them.", "values": {"spontaneous_polarisation_μC_per_cm2": null, "switching_barrier_upper_bound_meV_per_atom": null, "polar_well_depth_upper_bound_meV_per_atom": null, "ideal_switching_field_upper_bound_MV_per_cm": null}, "structure": {"cell": {"a": 7.794, "b": 7.877, "c": 11.151}, "sites": [["Cu", "8b", 0.25, 0.25, 0], ["Zn", "4a", 0, 0, 0.2283], ["Sn", "4a", 0, 0, 0.7349], ["Se", "8c", 0, 0.2388, 0.3705], ["S", "8d", 0.2447, 0, 0.1036]], "relaxed_in": "r²SCAN", "starting_structure": "a calculated one from the Materials Project"}, "ground_state": {"method": "r²SCAN", "program": "dft", "energy_above_hull_meV_per_atom": 21, "magnetic_order": "none"}, "notes_on_the_results": {"notes": ["This run failed a check, so its figures are only in these notes, as calculated, and aren't given as values. In r²SCAN the crystal's own gap is only 0.14 eV, under our limit of 0.15 eV, below which a Berry phase may not be converged. The non-polar structure that was found is so distant that, without a firm path to it, it says little of the polar well.", "No polarisation or barrier is given. The reference is a non-polar structure halfway to the reversed crystal, but it has no gap, or nearly none, in r²SCAN (whose gaps are usually too narrow). Each atom is taken straight to a nearby place of its kind in the reversed copy, so routes on which a group turns far, and most on which layers slide, aren't tried.", "Relaxed with its symmetry held, the reference has space group C2/m, and came out 368 meV per atom above the crystal.", "With its own axes and origin, it has a = 7.609 Å, b = 8.855 Å, c = 5.27 Å and beta = 114.61°, with Cu at 4e (0.25, 0.25, 0), Zn at 2c (0, 0, 0.5), Sn at 2d (0, 0.5, 0.5), Se at 4f (0.25, 0.25, 0.5) and S at 4i (0.2203, 0, 0.9544).", "The reference lies so high that it says little of how firmly the crystal is polar, and no depth is given for the polar well.", "The search found only far references, which take a large shear, or a shift of over 1.2 Å for some atom or 0.56 Å as a root mean square. A real crystal may well not switch by so long a route."]}, "run_times": {"this_property": ["The learned potential PET-OMat, screening of polarisation-switching paths (8 atoms, 5 paths): 11 s on 4 vCPUs (Intel Xeon).", "r²SCAN relaxation, 3 runs (8 atoms): from 10 s (245 k-points, 7 steps) to 19 s (576 k-points, 5 steps) on 16 vCPUs (AMD EPYC), summing to 46 s.", "r²SCAN single point (8 atoms, 576 k-points): 18 s on 16 vCPUs (AMD EPYC).", "Together these used 18 vCPU-minutes."]}}